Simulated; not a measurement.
{"formula": "LiBi2MnO6", "space_group": "R3", "property": "magnetocrystalline anisotropy and orbital moments", "method": {"name": "r²SCAN with spin–orbit coupling, in the projected form, by second variation", "program": "dft", "known_error": "On insulators with first-row d³ or high-spin d⁵ ions in our tests, it missed the measured anisotropy by up to 0.35 meV per magnetic atom. On eight of those in the DFT code, second variation missed by up to 0.13 meV, which was half of that crystal's measured value, and gave the wrong sign for one with a tiny anisotropy. r²SCAN has no unique form for spins that can tilt. On 60 random magnets with small cells, in the DFT code but with older PAW data and coarser k-meshes, the spin–orbit part in its multicollinear form, which we trust less, differed from the projected form's by a median of 21%, and had the other sign for 6. In the projected form, second variation came within 10% of self-consistent runs for 56 of the 58 of those that had both."}, "notes": ["These values belong to the calculated collinear order, which may well not be the real one, and another order would have others.", "With so heavy an element, second variation can be a third off a self-consistent result.", "None of the insulators with first-row d³ or high-spin d⁵ ions that we set against measurement had a measured anisotropy over 0.3 meV per magnetic atom. Where the calculated one was larger, PBE and r²SCAN have differed by as much as a factor of two or three.", "The anisotropy is for 0 K, and includes the dipolar energy. We haven't tested the orbital moments against measurements.", "An element's sites are numbered as they come in the structure.", "The remaining notes are on the crystal's structure and ground state.", "In our tests on oxides, the gap in r²SCAN with a U missed measured ones by 0.5 eV on average, and was about as often too wide as too narrow.", "r²SCAN+U can choose the wrong magnetic order, or give one to a crystal that really has none."], "caution": "The crystal's structure or ground state is in some doubt; see the notes after the results.", "structure": {"cell": {"a": 5.451, "c": 13.936}, "sites": [["Li", "3a", 0, 0, 0], ["Bi", "3a", 0, 0, 0.2236], ["Bi", "3a", 0, 0, 0.7352], ["Mn", "3a", 0, 0, 0.5188], ["O", "9b", 0.0357, 0.4193, 0.2728], ["O", "9b", 0.0944, 0.7551, 0.115]], "relaxed_in": "r²SCAN+U (U = 1.7 eV on Mn)", "starting_structure": "a calculated one from the Alexandria database"}, "values": {"anisotropy_constant_MJ_per_m3": -1.58, "anisotropy_energy_meV_per_magnetic_atom": -1.2, "easy_plane_at_right_angles_to": "c", "direction_is_clear_of_the_known_error": true, "orbital_moments_μB": {"spins along c": {"Bi1": 0.006, "Mn": -0.017}, "spins along a": {"Bi1": 0.0, "Mn": -0.018}}}, "ground_state": {"method": "r²SCAN+U", "program": "dft", "energy_above_hull_meV_per_atom": 63, "magnetic_order": "antiferromagnetic", "kind_of_order_is_decided_in_this_method": false}, "notes_on_the_results": {"notes": ["In the calculated order, spins are parallel out to 5.45 Å, and opposed in all of the Mn–Mn pairs at 5.61 Å and in all at 7.82 Å. The real crystal's pattern can be another.", "Spin–orbit coupling is added to the collinear state by second variation. In r²SCAN the spin moments within atomic spheres are Bi1 ±0.08, Mn ±2.37, O1 ±0.17 μB. This calculation leaves out the U, so its moments and gap differ from the ground state's. Without spin–orbit coupling, and on a rough k-mesh, the gap is about 0.7 eV.", "The spins lie in the plane at right angles to c. Along c they cost 1.18 meV per magnetic atom more, so K = −1.58 MJ/m³.", "In meV per magnetic atom, the energy along a less that along c is made of −1.17 from spin–orbit coupling in second variation and −0.01 from the dipolar fields between the atoms (without a sample's shape). Half the change in each element's spin–orbit energy is Li +0.00, Bi −1.21, Mn −0.02, O +0.01. That splits what two elements cause together equally between them, and would add up to the first part if second order were exact.", "Orbital moments are means over a site's atoms, projected on orthogonalised (Löwdin) atomic orbitals, in second variation, and positive where parallel to the atom's spin.", "The dipolar part is summed over the spin density of the run without spin–orbit coupling. It leaves out each atom's field on itself, taking an atom to be all the points that lie nearest to it.", "In its projected form, r²SCAN sees the spin density only along the direction that is being tested, so a tilt of the spins away from that direction has no exchange field.", "The finest k-mesh has 512 points, with a smearing of 0.05 eV. The directions are compared by their free energies at that smearing. The PAW data and the cutoff, of 594 eV, are the defaults of the DFT code.", "The remaining notes are on the crystal's structure and ground state.", "The magnetic order is undecided, since the lowest states are too close to rank with confidence.", "The gap depends on the order: in r²SCAN+U and on the same k-points, another state, with a net moment of 2.0 μB per formula unit, has a gap that is 0.21 eV narrower."]}, "run_times": {"this_property": ["r²SCAN single point (20 atoms, 64 k-points, spin-polarised): 23 s on 4 vCPUs (Intel Xeon).", "NumPy and SciPy, dipolar sum over the spin density: 12 s on 4 vCPUs (Intel Xeon).", "r²SCAN single point with force-theorem magnetic anisotropy, continued from the converged state, 2 runs (20 atoms, 64 k-points, spin-polarised): 76 s and 5.3 min (512-point k-mesh for the non-self-consistent bands) on 4 vCPUs (Intel Xeon).", "Together these used 29 vCPU-minutes."]}}